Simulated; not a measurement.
{"formula": "CaVF4", "space_group": "C2/c", "property": "orbital make-up of the electronic states", "method": {"name": "r²SCAN+U (U = 1 eV on V), with Löwdin's projections of the states", "program": "our DFT code", "known_error": "In our tests on eleven compounds of Cr to Ni, VASP's U, which acts on other orbitals than our DFT code's, gave the d states 1 to 9 points more of the valence edge, in one made the lowest empty state another band's, and moved the d states' centre up by up to 0.4 eV and the anion's p down by up to 0.6 in the five where those were compared, while another choice of orbitals often changes a share by 10 to 60% of itself."}, "notes": ["Our DFT code projects the states on free atoms' orbitals, made orthogonal by Löwdin's method, and our own script averages over energy, so counts and shares are approximate.", "A shell's centre is the mean energy of the middle 80% of its filled states, over all its element's atoms, and its marks are the means around their 10% and 90% points. Its count includes its share of the bonds, so a formally empty shell has one too.", "What a shell has below the lowest energy that is counted, as in the 2s bands of N, O and F, is left out, so its count can be short.", "Energies are from the valence-band top, and states are counted down to −12 eV. A shell may have gaps between its marks, so its centre is a mean and needn't be a level. Weight in a distant band can pull a mark far out, and the centre too.", "The U lowers the filled states of the shell that it acts on and raises the empty ones, so these figures depend on its size.", "The shares of the highest filled and the lowest empty state are means over any states that are degenerate with them. Those within 0.3 eV can differ, since a flatter band nearby can outweigh that state.", "The empty d shell of Ca is projected on for the shares, and not for the counts.", "The d shell of Ca is wide enough to take in part of the neighbours' states, so its weight in the filled states can be too high.", "The remaining notes are on the crystal's structure and ground state.", "In our tests on five chlorides and bromides, the gap in r²SCAN with a U was up to 1.5 eV too narrow. We have tested no fluoride, whose gap may be several eV too narrow.", "r²SCAN+U can choose the wrong magnetic order, or give one to a crystal that really has none."], "caution": "Some of these results are doubtful; see the notes after them.", "values": {"filled_shells": {"V 3d": {"electrons_per_atom": 3.4, "centre_eV": -0.85, "lower_mark_eV": -6.5, "upper_mark_eV": -0.1}, "F 2p": {"electrons_per_atom": 5.7, "centre_eV": -6.17, "lower_mark_eV": -7.3, "upper_mark_eV": -5.1}}, "shares_within_0.3_eV_of_the_valence_band_top_percent": {"V 3d": 92, "F 2p": 7, "the rest": 1}, "shares_within_0.3_eV_of_the_conduction_band_bottom_percent": {"V 3d": 25, "F 2p": 3, "the rest": 71}, "shares_of_the_highest_filled_state_percent": {"V 3d": 90, "F 2p": 8, "the rest": 1}, "shares_of_the_lowest_empty_state_percent": {"V 3d": 20, "F 2p": 1, "the rest": 78}, "other_spins_edge_below_the_valence_band_top_eV": 4.85, "other_spins_edge_above_the_conduction_band_bottom_eV": 0.48, "top_and_bottom_have_opposite_spins": false}, "structure": {"cell": {"a": 11.661, "b": 5.317, "c": 5.365, "beta": 113.18}, "sites": [["Ca", "4e", 0, 0.2459, 0.25], ["V", "4c", 0.25, 0.25, 0], ["F", "8f", 0.1093, 0.4477, 0.0289], ["F", "8f", 0.1443, 0.0331, 0.6425]], "relaxed_in": "r²SCAN+U (U = 1 eV on V)", "starting_structure": "a calculated one from the Alexandria database"}, "ground_state": {"method": "r²SCAN+U", "program": "our DFT code", "energy_above_hull_meV_per_atom": 70, "magnetic_order": "ferromagnetic", "kind_of_order_is_decided_in_this_method": false}, "notes_on_the_results": {"notes": ["The rest of the states lies in shells that aren't named, such as most elements' outer s, or in no orbital, as between the atoms. At the conduction-band bottom it is so large that the named shells are a poor description. Most metals' empty p shells aren't projected on, so their neighbours' counts and shares take in part of that weight.", "The remaining notes are on the crystal's structure and ground state.", "The magnetic order is undecided, since the lowest states are too close to rank with confidence.", "The gap depends on the order: in r²SCAN+U and on the same k-points, another state, with opposed spins and no net moment, has a gap that is 0.17 eV wider."]}, "run_times": {"this_property": ["Our DFT code, r²SCAN+U single point with density of states, 2 runs (12 atoms, 180 k-points, 1,584-point k-mesh for the density of states, spin-polarised): 40 to 56 s each on 16 vCPUs (AMD EPYC).", "Of these, the runs added for the analysis of the shells (methods run: r²SCAN+U) used 11 vCPU-minutes.", "Of these, the runs added for the analysis of the band edges (methods run: r²SCAN+U) used 15 vCPU-minutes.", "A calculation may also rest on runs that weren't added for it."]}}